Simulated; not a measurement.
{"film": "amorphous In–Ga–Zn oxide (In:Ga:Zn = 3:1:1)", "defect": "two H in an oxygen vacancy", "method": "Plane-wave PAW DFT in VASP 6.6.1, with the potentials In_d, Ga_d_GW, Zn, O and H, at 450 eV, in a periodic amorphous cell of about 72 metal atoms, made self-consistent at the one k-point (¼, ¼, ¼). Each run begins with a rough one in PBEsol, which in a charged cell gives a BRMIX warning, as it starts from neutral atoms. Every run is a single point at a structure that r²SCAN relaxed in our DFT code, in a cell that a learned potential had quenched. A defect's structure is a minimum from a search about one site. It needn't be the lowest there, nor its charge the stable one. The cell has one defect for about 100 O, and a uniform background cancels any charge. Its O are matched to the perfect film's by the least movement, which also names any vacant site, and a distance from the defect is from the nearest of that site and its H. r²SCAN and LAK are meta-GGAs, and HSE06 is a screened hybrid. A shift is a core electron's binding energy, as XPS sees it, less its element's mean in the perfect cell. An initial-state shift has no hole, and is that of the depth of r²SCAN's 1s level, for the metals too. A shift with the hole comes from the cost in total energy of taking an electron from one atom's O 1s, In 3d, Ga 2p or Zn 2p shell and out of the cell, while the valence electrons relax, without spin, and the atoms and the other core electrons are held. That cost less the 1s level's depth is set against its mean over eight O, or two atoms of that metal, drawn at random from the perfect cell, and the difference is added to the initial-state shift. A defect's cell is aligned with the perfect one on the levels of the half of the atoms that lie furthest from the defect. The atoms described are any hydroxyl's O, the nearest metal to any H on metal and, where electrons are trapped, the nearby metal or pair of metals whose spheres gain most s electrons in r²SCAN. Beside an H, those must also match the metals that hold the electrons in our DFT code. If that leaves no O or no metal, the most changed one is added, which is that within 4 Å whose 1s level the defect moves most, up or down. In, Ga and Zn count as bonded to O within 2.65, 2.35 and 2.5 Å, and to H within 2.45, 2.2 and 2.25, and H to O within 1.3.", "film's_making": "The film is modelled by 8 cubic, periodic and stoichiometric cells of 168 atoms, with no surface and no hydrogen of their own. A learned potential cooled each from a melt, at 10 K/ps from 1,900 to 700 K, at no pressure. r²SCAN relaxed the cells to zero pressure, though a cube keeps a shear stress of about 1 GPa, and aged them: it put a vacancy (neutral, and +2) or a proton at each O, or a hydride beside each metal atom, relaxed, undid that and relaxed again, and kept any form that was over 0.04 eV lower with no O–O or metal–metal bond. A wider search can still find lower ones. A sputtered or ALD film isn't made so, and its structure may differ.", "known_errors": "An initial-state shift can have the wrong sign beside a defect: in our first 450 or so defects, r²SCAN's hole added 0.4 to 1.0 eV at a hydroxyl, and took 0.3 to 1.0 eV from a metal with trapped electrons, 0.2 ± 0.1 from a hydride's metal and 0.1 ± 0.2 from an O beside a vacancy. Beside a charged defect that was alone, with no free carriers, the shifts would be roughly 0.2 eV higher for each positive charge and lower for each negative one, which can be 100% of them, and that isn't added. The few drawn atoms leave the zero of the shifts with a hole unsure by about 0.04 eV, or 8% of a shift of 0.5 eV. In five defects' cells, a cutoff of 600 eV or four k-points moved r²SCAN's shifts by at most 0.01 eV, or 2% of their mean size. Between gases, such shifts were within about 5% of those of PySCF with all electrons, though each metal had only two or three gases. No larger cell was tried, and no second code has repeated a film.", "lab_check": "Against hydroxyls' measured O 1s shifts in eight crystalline hydroxides and oxyhydroxides, r²SCAN's were 14% (0.16 eV) off on average, mostly too small, which passes our bar of 25%. LAK's and HSE06's were 12% off. In amorphous InGaZnO₄, ZnGa₂O₄ and ZnAl₂O₄, seven separations of O 1s from a metal's line, less the same in that metal's own oxide, were 92% (0.23 eV) off in r²SCAN, which misses that bar, though the sources themselves scatter by 0.1 to 0.3 eV. The shifts of metal–metal bonds in GaSe and InSe had the right sign and were 33% too small, but are too few for a test. No shift at a vacancy or a hydride was checked.", "series": "XPS shifts: pairs of H in oxygen vacancies in amorphous In–Ga–Zn oxide (In:Ga:Zn = 3:1:1)", "cell": {"name": "cell 7, site 113", "atoms_with_no_defect": "In42 Ga14 Zn14 O98", "side_Å": 12.91, "film's_density_g/cm³": 6.27}, "charge": "+2", "hydrogen_is": "one H on metal and a hydroxyl", "metals_about_the_vacant_site_in_the_perfect_film": "In2Ga", "atoms_within_4_Å_of_the_defect_or_described_below,_by_their_numbers_in_this_cell,_xyz_in_Å": "the vacant site: 0.18 -0.06 0.36; H 167: 0.00 0.00 0.00; H 168: -1.14 1.70 2.23; O 87: -0.44 1.48 2.87; Ga 48: 1.16 -0.71 -0.89; O 109: -2.45 1.72 0.82; In 36: -0.86 1.75 -0.51; Ga 49: -1.29 0.85 4.52; O 79: -2.61 -0.17 3.21; O 155: 0.37 3.14 0.62; O 135: 1.40 -2.40 0.00; O 160: 0.65 1.73 -1.93; In 6: 1.50 2.21 2.32; O 121: -1.72 -2.10 -0.63; Zn 62: -3.84 0.98 2.07; O 100: 2.27 0.22 2.33; O 117: 2.86 -0.08 -0.77; In 2: 0.81 -1.32 2.93; O 132: -0.74 -2.33 2.03; O 75: 0.64 -1.60 -2.46; O 133: -2.47 2.15 5.07; Ga 52: -1.27 -1.89 -2.41; Zn 61: -2.48 -1.59 1.89; In 4: -0.44 5.00 1.31; O 166: 0.25 -0.38 4.74; O 90: -1.31 5.14 3.19; In 38: -0.36 -3.65 0.33; In 1: -3.57 3.19 -0.30; O 124: 0.16 1.94 5.82; O 120: -1.99 -0.44 -3.24; O 158: -2.38 5.03 0.57; O 159: 3.04 2.65 0.81; Zn 67: -3.96 3.23 4.57; In 9: 1.83 3.34 -1.16; O 107: -2.15 2.79 -1.87", "about_this_form": ["The film doesn't go back once this defect is undone, so its changes include a lasting rearrangement."], "atoms": [{"line": "O 1s of atom 87", "is": "a hydroxyl's O", "neighbours_(and_how_many_O_each_metal_has)": "Ga at 1.96 Å (6 O), In at 2.14 Å (5 O); H at 0.981 Å", "from_the_defect_Å": 0.98, "in_the_perfect_film": "Ga at 1.85 Å (5 O), In at 2.09 Å (5 O), In at 2.21 Å (6 O)", "moved_from_there_Å": 0.38, "initial-state_shift_in_r²SCAN_eV": 0.89, "of_which_the_change_from_the_perfect_film_eV": 1.04, "shift_with_the_hole_eV": {"r²SCAN": 1.6, "LAK": 1.74, "HSE06": 1.63}}, {"line": "Ga 2p of atom 48", "is": "the nearest metal to an H on metal", "neighbours": "O at 1.82, 1.88 and 1.92 Å; H at 1.62 Å; nearest metal Ga at 3.09 Å", "from_the_defect_Å": 1.62, "in_the_perfect_film": "O at 1.83, 1.83, 1.90 and 1.99 Å; nearest metal In at 3.04 Å", "moved_from_there_Å": 0.48, "initial-state_shift_in_r²SCAN_eV": 0.86, "of_which_the_change_from_the_perfect_film_eV": 0.68, "shift_with_the_hole_eV": {"r²SCAN": 0.67, "LAK": 0.68, "HSE06": 0.71}}], "other_atoms_within_4_Å": {"columns": "the atom (and its neighbours), its distance from the defect in Å, its initial-state shift in r²SCAN, and the change in that from the perfect film, in eV", "rows": ["O 109 (In2Zn) 1.93 0.17 0.51", "In 36 (4 O and 1 H, was 5 O) 2.02 0.83 0.52", "Ga 49 (6 O, was 5 O) 2.45 0.30 0.28", "O 79 (InGaZn2) 2.57 0.36 0.16", "O 155 (In4) 2.63 0.94 0.24", "O 135 (In3Ga, was In3) 2.66 0.57 0.76", "O 160 (In2Zn, was In2GaZn) 2.67 0.26 -0.24", "In 6 (5 O) 2.69 0.59 0.28", "O 121 (InGa2) 2.78 0.02 0.36", "Zn 62 (4 O) 2.80 -0.12 0.37", "O 100 (In3Zn) 2.89 0.50 0.55", "O 117 (In2Ga) 2.90 0.32 0.24", "In 2 (5 O, was 6 O) 2.94 0.55 0.24", "O 132 (In3Zn) 2.97 0.26 0.31", "O 75 (In2Ga2) 3.01 0.76 0.16", "O 133 (InGaZn2, was InGaZn) 3.17 -0.44 0.12", "Ga 52 (4 O) 3.31 0.10 0.13", "Zn 61 (3 O, was 4 O) 3.44 0.68 0.35", "In 4 (4 O, was 5 O) 3.49 0.60 0.12", "O 166 (InGa3) 3.55 0.71 0.24", "O 90 (In2Zn) 3.57 0.07 0.21", "In 38 (6 O) 3.64 -0.20 0.13", "In 1 (6 O) 3.81 -0.21 0.02", "O 124 (In2Ga2) 3.83 -0.17 0.19", "O 120 (InGaZn) 3.83 0.18 0.17", "O 158 (In4) 3.92 0.35 0.22", "O 159 (In3Ga) 3.96 0.65 0.14", "Zn 67 (4 O, was 5 O) 3.97 -0.21 0.14", "In 9 (6 O) 3.98 0.36 -0.09", "O 107 (In4) 3.99 0.56 0.15"]}, "initial-state_shifts_in_r²SCAN_of_the_cell's_96_O_other_than_a_hydroxyl's": {"mean_change_from_the_perfect_film_of_the_18_within_4_Å_eV": 0.25, "greatest_eV": {"here": 0.94, "at_the_same_sites_in_the_perfect_film": 0.7}, "number_over_+0.8_eV": {"here": 1, "at_the_same_sites_in_the_perfect_film": 0}}, "rough_addition_to_the_shifts_beside_the_defect_if_it_were_alone,_with_no_background_or_free_carriers,_as_a_point_charge_in_the_film's_calculated_static_permittivity_eV": 0.38, "mean_seconds_for_one_hole_on_16_vCPUs,_with_the_last_two_starting_from_r²SCAN's_orbitals": {"the start in PBEsol": 158, "r²SCAN": 260, "LAK": 432, "HSE06": 2010}, "run_times": ["r²SCAN ground state, with core levels and field gradients, in VASP, 2 runs (168 to 169 atoms): 563 to 625 s each on 16 vCPUs (Intel Xeon).", "single points with a core hole in r²SCAN, then LAK, then HSE06, in VASP, 2 runs (169 atoms): 2,760 to 2,964 s each on 16 vCPUs (AMD EPYC).", "LAK ground state, with core levels and field gradients, in VASP (169 atoms): 772 s on 16 vCPUs (AMD EPYC).", "HSE06 ground state, with core levels and field gradients, in VASP (169 atoms): 2,975 s on 16 vCPUs (Intel Xeon)."]}